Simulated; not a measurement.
{"formula": "C6H10CdN4O8S2", "space_group": "P2_1/c", "property": "electric field gradients and quadrupole couplings", "method": {"name": "r²SCAN+rVV10", "program": "dft", "known_error": "In our tests on 74 crystals, 83 quadrupole couplings of various elements lay typically 10% from the measured ones, and within 25% four times in five, though small ones can be far off."}, "notes": ["The gradients are for atoms at rest. Vzz is the tensor's principal value of largest size. A coupling is the size of eQVzz/h, for the isotope's tabulated quadrupole moment Q (Stone, IAEA, INDC(NDS)-0833, 2021). A site's number counts its element's sites in the structure's order.", "Our tests had no ²H, and no ¹⁴N in a molecule. Where water or a CH₃, NH₃ or NH₄ group turns, a measured coupling is an average, and can be far smaller.", "The remaining notes are on the crystal's structure and ground state.", "The gap in r²SCAN+rVV10 is typically 20 to 30% too narrow, by our tests."], "caution": "Some of these results are doubtful; see the notes after them.", "values": {"sites": {"Cd": {"Vzz_1e21_V_per_m2": -10.2, "asymmetry": 0.44}, "C1": {"Vzz_1e21_V_per_m2": -2.26, "asymmetry": 0.87}, "C2": {"Vzz_1e21_V_per_m2": 0.91, "asymmetry": 0.74}, "C3": {"Vzz_1e21_V_per_m2": -2.61, "asymmetry": 0.42}, "O1": {"Vzz_1e21_V_per_m2": 12.8, "asymmetry": 0.04, "isotope": "17O", "quadrupole_coupling_size_MHz": 7.9, "highest_NQR_line_MHz": 2.37}, "O2": {"Vzz_1e21_V_per_m2": -13.8, "asymmetry": 0.75, "isotope": "17O", "quadrupole_coupling_size_MHz": 8.52, "highest_NQR_line_MHz": 2.35}, "O3": {"Vzz_1e21_V_per_m2": 12.7, "asymmetry": 0.24, "isotope": "17O", "quadrupole_coupling_size_MHz": 7.87, "highest_NQR_line_MHz": 2.33}, "O4": {"Vzz_1e21_V_per_m2": 12.0, "asymmetry": 0.09, "isotope": "17O", "quadrupole_coupling_size_MHz": 7.43, "highest_NQR_line_MHz": 2.22}, "N1": {"Vzz_1e21_V_per_m2": 7.63, "asymmetry": 0.63, "Vzz_axis": "at 56° to its shortest bond (to C)", "isotope": "14N", "quadrupole_coupling_size_MHz": 3.77, "highest_NQR_line_MHz": 3.42}, "N2": {"Vzz_1e21_V_per_m2": 5.86, "asymmetry": 0.89, "Vzz_axis": "towards a neighbouring N", "isotope": "14N", "quadrupole_coupling_size_MHz": 2.9, "highest_NQR_line_MHz": 2.82}, "H1": {"Vzz_1e21_V_per_m2": 2.91, "asymmetry": 0.08, "isotope": "2H", "quadrupole_coupling_size_MHz": 0.201, "highest_NQR_line_MHz": 0.155}, "H2": {"Vzz_1e21_V_per_m2": 3.54, "asymmetry": 0.13, "isotope": "2H", "quadrupole_coupling_size_MHz": 0.245, "highest_NQR_line_MHz": 0.191}, "H3": {"Vzz_1e21_V_per_m2": 3.63, "asymmetry": 0.13, "isotope": "2H", "quadrupole_coupling_size_MHz": 0.251, "highest_NQR_line_MHz": 0.197}, "H4": {"Vzz_1e21_V_per_m2": 3.17, "asymmetry": 0.15, "isotope": "2H", "quadrupole_coupling_size_MHz": 0.219, "highest_NQR_line_MHz": 0.173}, "H5": {"Vzz_1e21_V_per_m2": 2.92, "asymmetry": 0.07, "isotope": "2H", "quadrupole_coupling_size_MHz": 0.202, "highest_NQR_line_MHz": 0.155}, "S": {"Vzz_1e21_V_per_m2": -1.04, "asymmetry": 0.87, "isotope": "33S", "quadrupole_coupling_size_MHz": 1.75, "highest_NQR_line_MHz": 0.98}}}, "structure": {"cell": {"a": 8.684, "b": 10.02, "c": 7.388, "beta": 99.04}, "sites": [["Cd", "2a", 0, 0, 0], ["C", "4e", 0.1189, 0.1943, 0.5798], ["C", "4e", 0.2526, 0.1151, 0.621], ["C", "4e", 0.3773, 0.2005, 0.613], ["O", "4e", 0.1042, 0.5733, 0.2475], ["O", "4e", 0.2142, 0.605, 0.6671], ["O", "4e", 0.2793, 0.6374, 0.0399], ["O", "4e", 0.3866, 0.5601, 0.3458], ["N", "4e", 0.1589, 0.1811, 0.0475], ["N", "4e", 0.3159, 0.1795, 0.0689], ["H", "4e", -0.0018, 0.1672, 0.5733], ["H", "4e", 0.2283, 0.6153, 0.8002], ["H", "4e", 0.244, 0.6894, 0.6165], ["H", "4e", 0.374, 0.0929, 0.0537], ["H", "4e", 0.5015, 0.1842, 0.6354], ["S", "4e", 0.2585, 0.5499, 0.1947]], "relaxed_in": "r²SCAN+rVV10", "starting_structure": "a measured one from the Crystallography Open Database"}, "ground_state": {"method": "r²SCAN+rVV10", "program": "dft", "energy_above_hull_meV_per_atom": 211, "magnetic_order": "none"}, "notes_on_the_results": {"notes": ["By Löwdin's projections, N1's p orbital along the axis of Vzz holds 1.02 electrons, and the two across it 1.43 each on average; N2's p orbital along the axis of Vzz holds 1.07 electrons, and the two across it 1.39 each on average. These counts move charge from anions to cations, so they compare only between sites with like neighbours, and to about 0.03 electron. In our tests such counts followed large changes of a gradient, but not always those of about 10%.", "Where the asymmetry is near 1, Vzz's sign and axis say little."]}, "run_times": {"this_property": ["r²SCAN+rVV10 single point with electric field gradients (62 atoms, 60 k-points): 18 s on 16 vCPUs (AMD EPYC).", "r²SCAN+rVV10 single point (62 atoms, 60 k-points): 31 s on 16 vCPUs (AMD EPYC).", "Together these used 13 vCPU-minutes."]}}